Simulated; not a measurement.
{"formula": "LaAmCl6", "space_group": "P-6", "property": "refractive index and optical absorption", "method": {"name": "r²SCAN+rVV10 by independent particles, moved to HSE06's gap, without excitons, local fields, phonons or spin–orbit coupling", "program": "dft", "known_error": "We have no test on magnets, and in our tests on 54 other crystals with direct gaps over 1.2 eV, it missed the refractive index measured below the gap by 3% on average."}, "notes": ["Spin–orbit coupling, which is left out, splits a partly filled f shell, and may change the gap and this spectrum markedly.", "The onsets share the error of HSE06's gap. We have no test on such magnets, and in our tests on four magnetic dioxides of actinides HSE06 missed the measured gap by 0.3 eV on average.", "The remaining notes are on the crystal's structure and ground state.", "Nearly all the compounds of Am from which the hull is built are copies of like elements' compounds, so a missing competing phase is likelier than usual.", "A partly filled 5f shell has several states in r²SCAN, and a calculation can end in one that is up to 0.1 eV per atom above the lowest, with another gap and another ranking of the magnetic orders. In our tests against measurement, r²SCAN bound trivalent americium too weakly, by about 0.8 eV for each Am atom, and tetravalent by 0.4. So it can make americium divalent where it really isn't.", "The ground state's moments on americium are the spins alone, without the orbital moments that spin–orbit coupling brings. In trivalent americium, the usual kind, the orbital moment cancels the spin, so americium may really have no moment.", "r²SCAN puts the filled 5f levels of americium too high and the empty ones too low, so the real gap may be much wider than r²SCAN's, as it was by 1.5 to 2 eV in our tests of three dioxides.", "With spin–orbit coupling a gap in r²SCAN+rVV10 is usually too narrow, so it needn't be nearer the real one than the gap without.", "r²SCAN+rVV10 can choose the wrong magnetic order, or give one to a crystal that really has none."], "caution": "Some of these results are doubtful; see the notes after them.", "structure": {"cell": {"a": 7.402, "c": 4.302}, "sites": [["La", "1a", 0, 0, 0], ["Am", "1d", "1/3", "2/3", 0.5], ["Cl", "3j", 0.0562, 0.4233, 0], ["Cl", "3k", 0.2838, 0.2527, 0.5]], "relaxed_in": "r²SCAN+rVV10", "starting_structure": "a guess, made by putting other elements into another crystal's structure, with its cell estimated from like compounds, by learned potentials and a fit to DFT's volumes"}, "values": {"refractive_index_at_long_wavelengths": 1.89, "electronic_permittivity": 3.57, "refractive_index_at_589_nm": 1.94, "refractive_index_at_589_nm_by_polarisation": {"across c": 1.9, "along c": 2.01}, "birefringence_at_long_wavelengths": 0.076, "birefringence_at_589_nm": 0.116, "abbe_number": 15, "onset_of_direct_absorption_at_1_per_μm_eV": 2.92, "onset_above_band_gap_eV": 0.09, "onset_of_direct_absorption_at_10_per_μm_eV": 2.96, "direct_absorption_at_589_nm_per_μm": 0, "efficiency_of_an_ideal_solar_cell_0.5_μm_thick_by_direct_absorption_percent": 3.9}, "ground_state": {"method": "r²SCAN+rVV10", "program": "dft", "energy_above_hull_meV_per_atom": 3, "magnetic_order": "ferromagnetic", "kind_of_order_is_decided_in_this_method": false}, "notes_on_the_results": {"notes": ["Every transition is moved up by 2.32 eV, which makes the least direct gap 2.89 eV, as in HSE06. The band gap in HSE06 is 2.83 eV, and without phonons nothing is absorbed between the two.", "The transition across r²SCAN+rVV10's least direct gap, at M, is forbidden or nearly so: its Kane energy 2|p|²/m is under 0.01 eV. No transition at that point up to 3.0 eV higher has a mean Kane energy of 1 eV. But absorption is strong just above that gap, so the transition across the least direct gap doesn't describe the edge.", "The polarisations' onsets lie close together: their spread, from where one reaches 1 per μm to where all do, is 0.03 eV.", "Up to 10 eV, the mean ε₂, smoothed by 0.1 eV, has peaks of 1.3 at 3.0 eV, 0.34 at 4.2 eV and 0.32 at 6.3 eV.", "Sunlight (AM1.5G) offers 2.9 mA/cm² above the band gap of 2.83 eV, of which a film 500 nm thick on a mirror, with no reflection at its front, absorbs 1.7 by direct transitions. With only the radiative loss of a perfect absorber with that gap, a film's efficiency would be 3.9%. That is as uncertain as the absorption near the edge.", "The shift exceeds the gap that it corrects, so the strength of the absorption near the edge is uncertain. Where that absorption is strong, the index is uncertain too, even at long wavelengths. In a magnet one shift for all transitions is crude, and those within an ion's own shell, which colour many such crystals, are missing. Its magnetic order, with its orbitals, has less symmetry than the given structure, and so adds to any difference between polarisations. Domains, or warmth, would average that part out. With Am, spin–orbit coupling could lower the edge by anything from almost nothing to about 1.2 eV, and no value from this spectrum is corrected for that. If p, d or f levels of Am form a band edge, spin–orbit coupling mixes them, which can brighten a weak or forbidden transition, though not one that parity forbids. r²SCAN+rVV10 misplaces the f levels of La and Am, so the transitions from or to them are unreliable.", "The order of its spins splits polarisations that the given structure makes alike, so the spread of the onsets is unsure, and the birefringence may owe something to that order.", "The remaining notes are on the crystal's structure and ground state.", "The magnetic order is undecided, since the lowest states are too close to rank with confidence.", "A distortion to a lower symmetry strains the crystal by up to 0.4% and shifts atoms by up to 0.03 Å, which is averaged out in the structure that is given."]}, "run_times": {"this_property": ["HSE06 single point with band energies, 2 runs (8 atoms, 45 k-points, bands at 11 k-points, spin-polarised): 4.3 to 6.2 min each on 16 vCPUs (Intel Xeon).", "PBEsol+U single point, 2 runs (8 atoms, 12 k-points, spin-polarised): 12 to 13 s each on 4 vCPUs (Intel Xeon).", "PBEsol+U search for the lowest filling of the orbitals (8 atoms, 12 k-points, spin-polarised, light settings): 27 s on 4 vCPUs (Intel Xeon).", "r²SCAN+rVV10 single point with independent-particle optics, 2 runs (8 atoms, 180 k-points, spin-polarised): 75 s (1 k-point for the optics, 37 empty bands) and 5.3 min (62 empty bands, k·p interpolation between the k-points) on 16 vCPUs (Intel Xeon).", "Together these used 4.6 vCPU-hours."]}}